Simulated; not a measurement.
{"formula": "Ag2BeSiSe4", "space_group": "I-4", "property": "point defect", "of": {"defect": "Ag vacancy", "site": ["Ag", "2c", 0, 0.5, 0.25]}, "method": {"name": "HSE06 supercell at one k-point, with the atoms held where r²SCAN left them after a search in PBEsol, and corrected for its size", "program": "VASP 6.6.1, with our DFT code for the band gap and the permittivities, and pydefect 0.10.1 for the correction", "known_error": "This sort of defect wasn't checked systematically, but donors' levels deeper than 0.1 eV were 0.3 eV from measured ones on average, and anion vacancies' 0.5 eV."}, "notes": ["The remaining notes are on the crystal's structure and ground state.", "r²SCAN puts Cu's and Ag's filled d levels too high, so such a compound's gap is typically 0.6 to 1.1 eV too narrow, and can close."], "caution": "Some of these results are doubtful; see the notes after them.", "structure": {"cell": {"a": 5.907, "c": 10.243}, "sites": [["Ag", "2a", 0, 0, 0], ["Ag", "2c", 0, 0.5, 0.25], ["Be", "2b", 0, 0, 0.5], ["Si", "2d", 0, 0.5, 0.75], ["Se", "8g", 0.1946, 0.2484, 0.6219]], "relaxed_in": "r²SCAN", "starting_structure": "a calculated one from the Alexandria database"}, "values": {"host_band_gap_eV": 2.44, "stable_charges": [0, -1], "transition_levels": [{"charges": "0/-1", "above_valence_band_eV": 0.09, "below_conduction_band_eV": 2.35, "kind": "shallow acceptor"}]}, "ground_state": {"method": "r²SCAN", "program": "our DFT code", "energy_above_hull_meV_per_atom": 17, "magnetic_order": "none"}, "notes_on_the_results": {"notes": ["Charges from +1 to −1 were calculated, in a supercell of 48 atoms whose images lie 10.7 Å apart. There, at one mean-value k-point, away from Γ, VASP relaxed seven defect structures with PBEsol, and then, with r²SCAN, the best at each charge that the defect held. A relaxation stops, often at its first step in the second functional, once it is predicted to gain under 4 meV more in the first or 8 meV in the second, and that gain is counted. One that runs out of steps may have up to 50 meV left. The size correction (after Kumagai and Oba) uses a static permittivity of 8.9 to 9.6 by axis. Of two sites it is on the one that is lowest at a charge of −1, by 0.05 eV in PBEsol. Its other charges were started only there, and on another site its levels may differ.", "VASP then ran HSE06 on two of the defect's structures and on the perfect cell, with the atoms held. Those are the states that were stable in r²SCAN or might become so, and the hybrid hasn't tested any other charge. The valence-band top is the perfect cell's highest level, moved by r²SCAN's step from its k-point to the true top, and the gap of 2.4 eV is HSE06's by our DFT code.", "As the Fermi level rises through the gap, the defect's charge goes from 0 to −1. (0/−1) is shallow: no deeper state of its hole was found, and a hydrogen-like model with a calculated band mass of 0.58 free-electron masses binds it by roughly 0.09 eV. No positive state was found to be stable in the gap.", "Counting from the valence-band top, the study from r²SCAN's energies, in the same gap, has (0/−1) shallow, about 0.09 eV from the valence-band top by a hydrogen-like model.", "At a charge of −1, its 4 nearest Se (at first 2.67 Å away) move about 0.15 Å inwards.", "In HSE06 some of the charge is in a band at a charge of 0, so that state is left out.", "These further numbers aren't settled. A state at a charge of 0 isn't counted, since some of the charge is in a band. If it is counted, then by HSE06's own states, at 0 and −1, (0/−1) lies 0.22 eV above the valence-band top. The energy of so spread a hole depends on the cell. At its one k-point, the perfect crystal's highest filled level lies 0.07 eV below the valence-band top, and the hole gains up to 0.12 eV by exchange with itself.", "A shallow level's depth isn't the hybrid's own, since the model takes its mass and permittivity from the study in r²SCAN. HSE06 often makes so wide a gap too narrow, by a few tenths of an eV or, in the widest, by over 2 eV, so levels may lie further from one edge or both than is given, and one just inside the true gap may be missed."]}, "run_times": {"this_property": ["Our DFT code, r²SCAN single point (8 atoms, 4×4×4 k-mesh): 11 s on 4 vCPUs (AMD EPYC).", "Our DFT code, HSE06 single point with band energies (8 atoms, 4×4×4 k-mesh, bands at 2 k-points): 35 s on 16 vCPUs (AMD EPYC).", "Our DFT code, r²SCAN single point with band energies (8 atoms, 5×5×5 k-mesh, bands at 4 k-points): 9 s on 4 vCPUs (AMD EPYC).", "Our DFT code, r²SCAN DFPT Γ-point phonons, permittivity and Born charges with their ground state (8 atoms, 5×5×5 k-mesh, further k-points of its own for the field's response): 58 s on 16 vCPUs (AMD EPYC).", "pydefect, finite-size charge corrections, 9 runs: 2 s each on 4 vCPUs (AMD EPYC), summing to 18 s.", "Its runs, timed or not, include those on the perfect crystal, and the semilocal search for the defect's structures."]}}